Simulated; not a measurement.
{"title": "the first reaction of Cl₂ near the Ge–Ge back bond of (*Ge)₂GeBr₂, on Ge(100)-(2×1), with one Br on each dimer atom (after 1 Br₂)", "sort": "an etchant's first reaction at a bond", "process": "chemical etching, by neutral molecules or atoms in a vacuum, with no ions, light or solvent", "equation": "the surface + Cl₂(g) → Cl (on its neighbour Ge42 and the site's own Ge49) + Cl (on the site's own Ge49), with the surface's Ge42–Ge49 (the named bond) parted", "notation": "A star marks an atom that is bound to the rest of the solid, a dot a dangling bond, and (g) one molecule or atom in the gas.", "surface": "Ge(100)-(2×1), with one Br on each dimer atom. It was made from the H-ended face, with Br in place of each H. The surface had already been through (*Ge)₂(*GeBr)GeBr + Br₂(g) → (*Ge)₂GeBr₂ + *GeBr₂. Each earlier step gave the lowest such product that a search found, whatever its barrier. Br81 also leans on Ge52, at 2.7 Å, which the site's formula leaves out.", "molecules": ["Cl₂, chlorine"], "method": {"slab": "The slab was cut from the bulk crystal, with 7 atomic layers and an H-capped back. The lowest 2 layers and their H are held. For this record DFT relaxed all but the 32 held atoms of the slab's 82 (Ge₅₆H₁₆Br₁₀), in a periodic cell of 11.31 by 11.31 Å at 90° (1.28 nm²) that is 27.5 Å high. The cell's sides and the held atoms' places were set beforehand, with our DFT code, another plane-wave PAW code.", "dft": "Plane-wave PAW DFT in VASP 6.6.1, with a cutoff of 500 eV, a 2×2 mesh of k-points shifted from Γ by 0.5 and 0.5 of a step, Gaussian smearing of 0.01 eV and a dipole correction. Each gas is one molecule in a box, at the same cutoff. The PAW datasets are VASP's Br_GW, Cl_h, Ge_GW, Ge_d and H_GW, whose projectors are applied in real space on slabs. Of an element's two, the one with the d shell as valence is for its atoms in the bonds that the search named, those that leave, those bound to N, O or F before the step, and a gas's. Structures were converged on r²SCAN+rVV10's own forces, to 0.045 eV/Å unless a doubt says otherwise, by our optimiser, in which a learned potential only chooses the next point. Each energy is then a single point from a fresh start, with its total moment held at a whole number. Where a closed shell on a slab had orbitals that polarise easily, or a narrow gap, a start with opposed moments was tried too, and a triplet if that won, if the gap was narrow or, in r²SCAN+rVV10, if one atom had filled and empty levels close together. A molecule with a small gap was tried at other total moments. Other methods began from r²SCAN+rVV10's moments, and on a slab kept an open shell's total. The lowest state is given, and that search can miss a lower one. The values in HSE06-D3(BJ), rev-vdW-DF2 and RPBE are such single points on r²SCAN+rVV10's structures, and not those methods' own minima or saddles. RPBE has no dispersion term, so can put a state that dispersion binds, as it does a large adsorbed molecule, far too high. Short launches in RPBE start each run, seed its spins, and print the charges of r²SCAN+rVV10's orbitals, which they then hold still. Their energies and forces, of which VASP can warn, aren't used. HSE06's exact exchange is on VASP's coarser grid (PRECFOCK = Fast), which by an estimate puts about 1% of such cases off by 0.02 to 0.05 eV, or over 10% of a small value.", "search": "Paths were searched with the potential PET-MAD (PET-MAD-S 1.6, learned from r²SCAN without spin), with D3(BJ) added. From 5 choices of reacting atoms it relaxed 109 poses with the bonds half made, tried to climb from 19 of them to saddles, and drove the bonds from 10 other starts, and found 8 paths, repeats included. The choices were of these sorts: end on; side on. 3 of the lowest paths were then tried in DFT. The record gives one that runs downhill from the gas if there is one, and otherwise the lowest, preferring those without side reactions. Each saddle has a negative curvature in DFT, and was followed down on both sides. A lower path, or another reaction altogether, may exist. Any barrier between the gas and the path's start wasn't searched for in DFT. Beside those counts, a second search from 40 new starts, with another learned potential, offered DFT no further path. Paths that begin after some other reaction were refused. That was so for 5 of the first search's tries, so another reaction may come first.", "clusters": "A value “on a cluster” is the slab's in HSE06-D3(BJ), plus the named method's less HSE06-D3(BJ)'s on H16Br4Cl2Ge12, which is cut from each structure around the reacting atoms, with H on its 16 cut bonds. A gas is its own cluster. Those runs are PySCF's, all-electron and scalar-relativistic (X2C), with density fitting and no counterpoise correction. The functionals are in x2c-TZVPPall with added diffuse functions, and the VV10 and rVV10 terms are evaluated on densities that were converged without them. Whatever the cluster leaves out, such as most of a molecule's binding by dispersion, stays the hybrid's. As a test of the cut, the change from r²SCAN+rVV10 to HSE06-D3(BJ) in the barrier differs by 0.01 eV between cluster and slab, or 1% of that value. In six steps of deposition, ωB97M-V's values on a cluster lay a mean 0.07 eV (6%) from its values on the whole slab in our DFT code, mostly binding more, and 0.19 eV (25%) for one adsorption.", "zero_point_terms": "They are harmonic, from the vibrations of 7 atoms at and around the reacting bonds, with all the others held. DFT's are from central differences of 0.03 Å, which soften the turning of an X–H, so that a free H₂'s or HF's reads up to about 200i cm⁻¹. "}, "known_errors": ["Where 17 saddles from the same search were set against experiments, mostly for small molecules on silicon and metals, r²SCAN+rVV10's energy from the gas was off by 0.38 eV on average (70% of their mean size), and too low in 16. Against seven measured activation energies of eliminations from silanes, halodisilanes and germanes in the gas, r²SCAN+rVV10 with zero-point terms was off by 0.18 eV on average (8%), and missed our mark on the changes between like reactions (0.28 eV off, or about 100% of their mean size). On those molecules ωB97M-V (7%) and CCSD(T) (5%) met our marks. The highest step of one atom's removal didn't predict the measured activation energies of eight whole etches of Si and SiO₂, and missed our mark. Three of those, all by halogens or their atoms, had a stage for which no path to a stable product was found, and the other five were off by 0.8 eV on average (about 80%). These checks, and any counts of repeated searches, are from calculations in our DFT code, another code. The quickest 26 of 28 steps that were searched afresh in both codes had the same sort of outcome, though in one a search found only a part of the path. Their r²SCAN+rVV10 barriers and other energies differed by a mean 0.018 eV (under 2%), and by at most 0.05 eV but for two reaction energies (0.13 and 0.28 eV), whose searches probably found different products. The other 2 weren't compared.", "In a random 44 steps with a whole barrier, a harder search from another seed moved that by a mean 0.04 eV (3%), and lowered no highest saddle by over 0.05 eV, but in two it found only a barrier 0.3 or 0.5 eV (5 or 48%) higher. Of eight with a partial or stray path, it lowered one by 1.05 eV (75% of those barriers' mean). Of 11 with no barrier, it gave a saddle in one. ", "Energies are electronic ones, extrapolated to no smearing, with no zero-point, thermal or entropy terms and no spin–orbit coupling. They hold for this slab and coverage, and the slab's size wasn't varied for this case.", "A surface that earlier steps prepared may not be in its lowest form. ", "Only this bond was searched, so the etchant may react more easily at another. "], "doubts": ["Some of these results are doubtful; see the notes after them."], "reacting_bonds": {"mechanism_searched": "A search for the cleavage of just this bond found no path from the whole etchant and surface. So this one asked only for one Cl–Cl bond's parting beside it, and the equation tells what followed.", "how_the_search_began": "end on", "bonds_to_break": ["Cl83–Cl84"], "pairs_that_the_search_drew_together": ["Ge49–Cl83"]}, "outcome": "One saddle was found on the path.", "values": [{"quantity": "barrier", "definition": "The energy of the saddle less that of the adsorbed complex. The path itself starts 0.96 eV above the latter, and no barrier between those two was calculated.", "eV": {"r²SCAN+rVV10": 1.06, "HSE06-D3(BJ)": 1.39, "rev-vdW-DF2": 0.84, "RPBE": 1.55, "ωB97M-V on a cluster": 1.9}, "agreement": "The slab's 3 methods with dispersion span 0.55 eV, or 52% of r²SCAN+rVV10's value.", "zero_point_term_to_add_eV": {"r²SCAN+rVV10": 0.0}}, {"quantity": "saddle's energy from the gas", "definition": "The energy of the saddle less that of the reactants apart. It's negative where the saddle lies below the gas's level.", "eV": {"r²SCAN+rVV10": 0.84, "HSE06-D3(BJ)": 1.14, "rev-vdW-DF2": 0.62, "RPBE": 1.69, "ωB97M-V on a cluster": 1.67}, "agreement": "The slab's 3 methods with dispersion agree on the sign, and span 0.52 eV, or 62% of r²SCAN+rVV10's value. RPBE, without dispersion, has the same sign as r²SCAN+rVV10.", "zero_point_term_to_add_eV": {"r²SCAN+rVV10": 0.01}}, {"quantity": "reverse barrier", "definition": "The energy of the saddle less that of the path's end.", "eV": {"r²SCAN+rVV10": 1.43, "HSE06-D3(BJ)": 1.62, "rev-vdW-DF2": 1.23, "RPBE": 1.2, "ωB97M-V on a cluster": 2.19}, "agreement": "The slab's 3 methods with dispersion span 0.39 eV, or 27% of r²SCAN+rVV10's value.", "zero_point_term_to_add_eV": {"r²SCAN+rVV10": -0.02}}, {"quantity": "largest rise", "definition": "Each method's own largest rise from one state to a later one, between the reactants and the products, among the states that it calculated. In r²SCAN+rVV10 it's from the adsorbed complex to the saddle.", "eV": {"r²SCAN+rVV10": 1.06, "HSE06-D3(BJ)": 1.39, "rev-vdW-DF2": 0.84, "RPBE": 1.69, "ωB97M-V on a cluster": 1.9}, "agreement": "The slab's 3 methods with dispersion span 0.55 eV, or 52% of r²SCAN+rVV10's value.", "zero_point_term_to_add_eV": {"r²SCAN+rVV10": 0.0}}, {"quantity": "adsorption energy", "definition": "The energy of the adsorbed complex less that of the reactants apart. It's negative where the gas binds, before it reacts. Only places near the reacting sites were searched.", "eV": {"r²SCAN+rVV10": -0.22, "HSE06-D3(BJ)": -0.24, "rev-vdW-DF2": -0.21, "RPBE": 0.13, "ωB97M-V on a cluster": -0.23}, "agreement": "The slab's 3 methods with dispersion agree on the sign, and span 0.03 eV, or 14% of r²SCAN+rVV10's value. RPBE, without dispersion, has the opposite sign to r²SCAN+rVV10.", "zero_point_term_to_add_eV": {"r²SCAN+rVV10": 0.01}}, {"quantity": "reaction energy", "definition": "The energy of the path's end less that of the reactants apart. It's negative where the step releases energy. The product is the minimum in which this path ends, and may not be the lowest.", "eV": {"r²SCAN+rVV10": -0.6, "HSE06-D3(BJ)": -0.47, "rev-vdW-DF2": -0.6, "RPBE": 0.48, "ωB97M-V on a cluster": -0.52}, "agreement": "The slab's 3 methods with dispersion agree on the sign, and span 0.13 eV, or 22% of r²SCAN+rVV10's value. RPBE, without dispersion, has the opposite sign to r²SCAN+rVV10.", "zero_point_term_to_add_eV": {"r²SCAN+rVV10": 0.02}}], "rate_constants": {"about": "log₁₀ of rates in s⁻¹ over one saddle at one site, by harmonic transition-state theory. Each takes its method's energies, and r²SCAN+rVV10's quantum vibrations of the atoms that the zero-point terms cover, with those under 50 cm⁻¹ raised to that. The spread is that of the methods with dispersion. It isn't the whole error, since tunnelling, other paths, anharmonic motion and the other atoms' entropy are left out. None is given where a barrier is too low for the theory, or from a molecule that the method binds by under 3kT. They haven't been checked against measurements, and aren't rates of growth or etching.", "tables": [{"of": "From the gas over the saddle. It's for a free site and an ideal gas at 1 Torr, and holds while adsorbed molecules mostly desorb again. None is given where they would mostly fill the site.", "rates": [{"celsius": 25, "log10_per_second": {"r²SCAN+rVV10": -12.8, "HSE06-D3(BJ)": -18.0, "rev-vdW-DF2": -9.2, "RPBE": -27.2, "ωB97M-V on a cluster": -26.9}, "spread_in_decades": 17.7}, {"celsius": 250, "log10_per_second": {"r²SCAN+rVV10": -6.4, "HSE06-D3(BJ)": -9.4, "rev-vdW-DF2": -4.3, "RPBE": -14.6, "ωB97M-V on a cluster": -14.5}, "spread_in_decades": 10.2}, {"celsius": 600, "log10_per_second": {"r²SCAN+rVV10": -2.9, "HSE06-D3(BJ)": -4.6, "rev-vdW-DF2": -1.6, "RPBE": -7.8, "ωB97M-V on a cluster": -7.7}, "spread_in_decades": 6.1}]}, {"of": "From the adsorbed complex over the saddle. The molecule can desorb instead, so this doesn't rank gases by how readily they react.", "rates": [{"celsius": 25, "log10_per_second": {"r²SCAN+rVV10": -6.7, "HSE06-D3(BJ)": -12.3, "rev-vdW-DF2": -3.0, "RPBE": null, "ωB97M-V on a cluster": -20.9}, "spread_in_decades": 17.9}, {"celsius": 250, "log10_per_second": {"r²SCAN+rVV10": 1.0, "HSE06-D3(BJ)": -2.2, "rev-vdW-DF2": 3.1, "RPBE": null, "ωB97M-V on a cluster": -7.2}, "spread_in_decades": 10.3}, {"celsius": 600, "log10_per_second": {"r²SCAN+rVV10": null, "HSE06-D3(BJ)": 3.1, "rev-vdW-DF2": null, "RPBE": null, "ωB97M-V on a cluster": null}}]}, {"of": "Backwards from the path's end over the saddle.", "rates": [{"celsius": 25, "log10_per_second": {"r²SCAN+rVV10": -11.5, "HSE06-D3(BJ)": -14.7, "rev-vdW-DF2": -8.1, "RPBE": -7.7, "ωB97M-V on a cluster": -24.3}, "spread_in_decades": 16.2}, {"celsius": 250, "log10_per_second": {"r²SCAN+rVV10": -1.2, "HSE06-D3(BJ)": -2.9, "rev-vdW-DF2": 0.8, "RPBE": 1.0, "ωB97M-V on a cluster": -8.5}, "spread_in_decades": 9.3}, {"celsius": 600, "log10_per_second": {"r²SCAN+rVV10": 4.4, "HSE06-D3(BJ)": 3.3, "rev-vdW-DF2": 5.5, "RPBE": 5.7, "ωB97M-V on a cluster": 0.0}, "spread_in_decades": 5.5}]}]}, "states": {"about": "All of these are r²SCAN+rVV10's, unless a key names another method. An atom's number is its place in the cell, and a bonded neighbour is any atom within about 1.3 times the sum of the covalent radii, which at a saddle can be a mere contact. Energies count from the surface before the step, with any arriving gas far away. An imaginary wavenumber is from DFT's curvature along a direction that the optimiser's model gave, so its size is roughly a lower limit. A slab's gap and edges are those of the whole thin slab at its k-points, surface states and underside included, so they aren't the material's own. Those points omit Γ, so they can overstate even the slab's gap, and serve only to compare states. Where a molecule has no bound empty level, its LUMO is a state of its box. The dipole is the whole cell's, and is positive where its positive end is on top. Bader's charges are left out where their basins were doubtful, and on a slab with covalent bonds between like atoms, where their signs can mislead. Hirshfeld's are on another scale, and are usually several times smaller. ", "in_order": [{"state": "the surface before the step", "is": "a minimum", "bonded_neighbours_Å": {"Ge49": "Br73 2.29, Br81 2.39, Ge42 2.41, Ge41 2.43"}, "hirshfeld_charges_e": {"Ge49": 0.14}, "gap_eV": {"r²SCAN+rVV10": 1.06, "HSE06-D3(BJ)": 1.41}, "band_edges_from_the_vacuum_eV": {"r²SCAN+rVV10": {"highest_filled": -5.96, "lowest_empty": -4.9}, "HSE06-D3(BJ)": {"highest_filled": -6.2, "lowest_empty": -4.79}}, "dipole_e_Å": -0.89}, {"state": "the arriving gas", "is": "a molecule of Cl₂", "lengths_Å": {"Cl83–Cl84": 1.99}, "bonded_neighbours_Å": {"Cl83": "Cl84 1.99", "Cl84": "Cl83 1.99"}, "hirshfeld_charges_e": {"Cl83": 0.0, "Cl84": 0.0}, "homo_lumo_gap_eV": {"r²SCAN+rVV10": 3.5, "HSE06-D3(BJ)": 4.8}}, {"state": "the adsorbed complex", "is": "a minimum off the path, the lowest that was found with the gas whole, which may lie at another site", "energy_eV": -0.22, "lengths_Å": {"Cl83–Cl84": 1.99, "Cl84–Br80": 3.61, "Cl84–Br78": 3.75}, "bonded_neighbours_Å": {"Br78": "Ge54 2.33", "Br80": "Ge56 2.31", "Cl83": "Cl84 1.99", "Cl84": "Cl83 1.99"}, "hirshfeld_charges_e": {"Br78": -0.08, "Br80": -0.08, "Cl83": 0.0, "Cl84": 0.01}, "gap_eV": {"r²SCAN+rVV10": 1.07, "HSE06-D3(BJ)": 1.41}, "dipole_e_Å": -0.9}, {"state": "the path's start", "is": "a minimum", "energy_eV": 0.74, "lengths_Å": {"Cl83–Cl84": 2.0, "Ge49–Cl83": 3.04}}, {"state": "the saddle", "is": "a saddle", "energy_eV": 0.84, "lengths_Å": {"Cl83–Cl84": 2.36, "Ge49–Cl83": 2.31}, "bonded_neighbours_Å": {"Ge49": "Cl83 2.31, Br81 2.34, Br73 2.35, Ge41 2.44", "Cl83": "Ge49 2.31, Ge42 2.76, Cl84 2.36", "Cl84": "Cl83 2.36"}, "hirshfeld_charges_e": {"Ge49": 0.17, "Cl83": 0.04, "Cl84": -0.2}, "gap_eV": {"r²SCAN+rVV10": 0.65, "HSE06-D3(BJ)": 0.98}, "dipole_e_Å": -1.16, "other_bonds_since_the_reactants": "Ge42–Cl83 formed"}, {"state": "the path's end", "is": "a minimum", "energy_eV": -0.6, "lengths_Å": {"Cl83–Cl84": 3.12, "Ge49–Cl83": 2.6}, "bonded_neighbours_Å": {"Ge49": "Cl84 2.19, Cl83 2.60, Br73 2.33, Br81 2.33, Ge41 2.54", "Cl83": "Ge42 2.26, Ge49 2.60", "Cl84": "Ge49 2.19"}, "hirshfeld_charges_e": {"Ge49": 0.24, "Cl83": -0.06, "Cl84": -0.15}, "gap_eV": {"r²SCAN+rVV10": 1.08, "HSE06-D3(BJ)": 1.44}, "dipole_e_Å": -1.0, "other_bonds_since_the_reactants": "Ge42–Cl83 and Ge49–Cl84 formed, and Ge42–Ge49 and Ge52–Br81 parted"}]}, "structures": {"about": "Positions in Å of the reacting groups and the atoms that hold them, with the vacuum along +z. The minima and saddles are r²SCAN+rVV10's. The slab is periodic in its plane, so two bonded atoms may be printed a cell apart.", "the path's start": "Ge41 4.25 4.03 13.83; Ge42 7.02 7.17 14.14; Ge49 5.42 5.58 15.21; Br73 3.44 5.87 16.45; Br81 6.71 4.36 16.75; Cl83 5.96 7.78 17.25; Cl84 5.81 7.99 19.22", "the saddle": "Ge41 4.22 4.06 13.88; Ge42 7.04 7.20 14.15; Ge49 5.17 5.59 15.53; Br73 3.10 5.62 16.65; Br81 6.48 4.12 16.80; Cl83 5.96 7.44 16.68; Cl84 5.72 7.83 18.99", "the path's end": "Ge41 4.26 4.15 14.29; Ge42 7.21 7.37 13.78; Ge49 4.69 5.12 16.60; Br73 2.41 5.14 17.08; Br81 5.92 3.24 17.21; Cl83 5.60 7.21 15.36; Cl84 5.38 6.27 18.32"}, "notes_on_the_results": {"doubts": ["The layer is crowded, with a Br of the reacting atom 3.09 Å from another atom's, and the energies include that strain or its relief.", "The path's start lies 0.96 eV above the adsorbed complex. No path up to it was converged, so a higher saddle may lie there.", "By the path's end, Ge42–Ge49 and Ge52–Br81 parted too. The search didn't ask for that, and the energies include it.", "Before the step Br81 bridges the reacting atom and another, which the site's formula doesn't show."]}, "run_times": ["search for the lowest product with the learned potential PET-MAD and D3(BJ), 2 runs (82 to 84 atoms): 134 to 240 s each on 16 vCPUs (Intel Xeon).", "relaxations with the learned potential PET-MAD and D3(BJ) (82 atoms): 198 s on 8 vCPUs (AMD EPYC).", "search for the step's paths with the learned potential PET-MAD and D3(BJ), 2 runs (84 atoms): 1,273 to 4,190 s each on 16 vCPUs (Intel Xeon).", "starts for a second search with the learned potential PET-MAD and D3(BJ), 2 runs (84 atoms): 165 to 194 s each on 8 vCPUs (AMD EPYC).", "searches for saddles and their ends with a learned potential, and not DFT, 2 runs (84 atoms): 40 to 172 s each on one shared H100.", "single points of a molecule or a capped cluster in HSE06-D3(BJ), ωB97M-V, r²SCAN+rVV10, in a triple-zeta basis, in PySCF, 4 runs (32 to 34 atoms): 735 to 1,194 s each on 32 vCPUs (AMD EPYC, Intel Xeon).", "single points of a molecule or a capped cluster in HSE06-D3(BJ), ωB97M-V, r²SCAN+rVV10, in a triple-zeta basis, in PySCF (2 atoms): 11 s on 8 vCPUs (Intel Xeon).", "search for open lines to the bond with the learned potential PET-MAD and D3(BJ) (84 atoms): 455 s on 16 vCPUs (AMD EPYC).", "first guesses at the step's saddles with the learned potential PET-MAD and D3(BJ) (84 atoms): 186 s on 16 vCPUs (Intel Xeon).", "relaxations with a learned potential, and not DFT (84 atoms): 14 s on one shared H100.", "checks of the proposed structures with the learned potential PET-MAD and D3(BJ) (84 atoms): 28 s on 8 vCPUs (Intel Xeon).", "search for an intact product with the learned potential PET-MAD and D3(BJ) (84 atoms): 270 s on 16 vCPUs (Intel Xeon)."]}